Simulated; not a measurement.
{"formula": "Cs2HgGaI3", "space_group": "Immm", "property": "band gap", "method": {"name": "HSE06, without phonons or spin–orbit coupling, but for the values that name the coupling", "program": "dft", "known_error": "In our tests on 27 semiconductors to which it gave under 1 eV, HSE06 missed the measured gap by 0.2 eV on average."}, "notes": ["The change that spin–orbit coupling makes to the gap is from HSE06 made self-consistent with it.", "In our tests on 16 gaps under 4 eV, HSE06 with the coupling was 0.2 eV narrower than measured on average, and it can be 1 eV narrower in an ionic crystal.", "Coordinates of k are in the reciprocal axes of the conventional cell."], "caution": "Some of these results are doubtful; see the notes after them.", "values": {"band_gap_eV": 0.16, "gap_type": "indirect, but nearly direct", "valence_top_at": "Γ", "conduction_bottom_at": "zone-boundary point k = (0, 0, 1)", "least_direct_gap_eV": 0.17, "least_direct_gap_at": "zone-boundary point k = (0, 0, 1)", "band_gap_with_spin_orbit_eV": 0.31, "least_direct_gap_with_spin_orbit_eV": 0.32}, "structure": {"cell": {"a": 5.099, "b": 6.079, "c": 19.787}, "sites": [["Cs", "4i", 0, 0, 0.3522], ["Hg", "2b", 0, 0.5, 0.5], ["Ga", "2a", 0, 0, 0], ["I", "2d", 0.5, 0, 0.5], ["I", "4i", 0, 0, 0.1606]], "relaxed_in": "r²SCAN+rVV10", "starting_structure": "a calculated one from the Alexandria database"}, "ground_state": {"method": "r²SCAN+rVV10", "program": "dft", "energy_above_hull_meV_per_atom": 73, "band_gap_eV": 0.0, "band_gap_with_spin_orbit_eV": 0.0, "magnetic_order": "none"}, "notes_on_the_results": {"notes": ["In so narrow a gap the coupling may have inverted the bands, which this calculation doesn't check.", "The remaining notes are on the crystal's structure and ground state.", "The ground state's bands, in r²SCAN+rVV10, touch or overlap only slightly, and that functional can close a real gap."]}, "run_times": {"this_property": ["HSE06 single point with band energies, 10 runs (7 atoms): from 9 s (15 k-points, bands at 4 k-points) to 30 s (64 k-points, bands at 4 k-points) on 16 vCPUs, summing to 2.9 min.", "HSE06+SOC single point (7 atoms, 32 k-points): 60 s on 16 vCPUs (Intel Xeon).", "HSE06+SOC single point with band energies (7 atoms, 32 k-points, bands at 5 k-points): 67 s on 16 vCPUs (AMD EPYC).", "Together these used 80 vCPU-minutes."]}}